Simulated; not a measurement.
{"formula": "Ca5CdO6", "space_group": "C2/m", "property": "spin–orbit splittings at the band edges", "method": {"name": "r²SCAN with spin–orbit coupling", "program": "dft", "known_error": "In our tests on 11 semiconductors with no atom heavier than tellurium, r²SCAN's split-off energies were typically 5% under the measured ones (in Carrier and Wei, arXiv:cond-mat/0403409), while its gaps are usually too narrow, and its spin splittings have had only one test against measurement (Sakano et al., arXiv:1205.3005)."}, "notes": ["The bands, and so the gap, were made self-consistent with spin–orbit coupling, with no atom moved.", "The crystal has an inversion, which with time reversal keeps every level twofold, so no band's spins are split.", "Coordinates of k are in the reciprocal axes of the conventional cell.", "The remaining notes are on the crystal's structure and ground state.", "The gap in r²SCAN is typically 20 to 30% too narrow, by our tests."], "structure": {"cell": {"a": 5.851, "b": 10.13, "c": 5.848, "beta": 109.49}, "sites": [["Ca", "2a", 0, 0, 0], ["Ca", "4g", 0, 0.3351, 0], ["Ca", "4h", 0, 0.167, 0.5], ["Cd", "2d", 0, 0.5, 0.5], ["O", "4i", 0.2477, 0, 0.7521], ["O", "8j", 0.248, 0.168, 0.248]], "relaxed_in": "r²SCAN", "starting_structure": "a calculated one from the Open Quantum Materials Database"}, "values": {"r²SCAN_gap_without_the_coupling_eV": 3.86, "r²SCAN_gap_with_the_coupling_eV": 3.86, "valence_top_at": "zone-boundary point k = (0, 0, 0.5)", "conduction_bottom_at": "Γ", "valence_spin_splitting_meV": 0, "valence_spin_splitting_coefficient_α_eV_Å": 0, "conduction_spin_splitting_meV": 0, "conduction_spin_splitting_coefficient_α_eV_Å": 0}, "ground_state": {"method": "r²SCAN", "program": "dft", "energy_above_hull_meV_per_atom": 0, "magnetic_order": "none"}, "notes_on_the_results": {"notes": ["Without the coupling, neither edge is a threefold level that lies clear of the other bands, so no split-off energy is given."]}, "run_times": {"this_property": ["r²SCAN+SOC single point with band energies (12 atoms, 4×4×4 k-mesh, with a search for the band edges over many further k-points): 13 s on 16 vCPUs (Intel Xeon)."]}}